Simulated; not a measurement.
{"formula": "BaSc2Te4", "space_group": "Pnma", "property": "point defect", "of": {"defect": "interstitial Te"}, "method": {"name": "HSE06 supercell at one k-point, with the atoms held where r²SCAN+rVV10 left them after a search in PBEsol, and corrected for its size", "program": "VASP 6.6.1, with our DFT code for the band gap and the permittivities, and pydefect 0.10.1 for the correction"}, "notes": ["Charges from 0 to −2 were calculated, in a supercell of 84 atoms whose images lie 12.9 Å apart. There, at one mean-value k-point, away from Γ, VASP relaxed nine defect structures with PBEsol, and then, with r²SCAN+rVV10, the best at each charge that the defect held. A relaxation stops, often at its first step in the second functional, once it is predicted to gain under 4 meV more in the first or 8 meV in the second, and that gain is counted. One that runs out of steps may have up to 50 meV left. The size correction (after Kumagai and Oba) uses a static permittivity of 16 to 20 by axis.", "Only its likeliest places were calculated, so a lower one may have been missed. Only the nearest neighbours are listed, so longer bonds may be left out.", "The remaining notes are on the crystal's structure and ground state.", "Without spin–orbit coupling, a narrow gap in r²SCAN+rVV10 of a compound of Sb, Te, Hg or Tl can be too wide as well as too narrow.", "With spin–orbit coupling a gap in r²SCAN+rVV10 is usually too narrow, so it needn't be nearer the real one than the gap without."], "caution": "Some of these results are doubtful; see the notes after them.", "structure": {"cell": {"a": 13.349, "b": 4.284, "c": 15.595}, "sites": [["Ba", "4c", 0.2374, 0.25, 0.1718], ["Sc", "4c", 0.0561, 0.25, 0.3904], ["Sc", "4c", 0.0804, 0.25, 0.9035], ["Te", "4c", 0.0882, 0.25, 0.5738], ["Te", "4c", 0.297, 0.25, 0.8502], ["Te", "4c", 0.3781, 0.25, 0.5264], ["Te", "4c", 0.4716, 0.25, 0.2845]], "relaxed_in": "r²SCAN+rVV10", "starting_structure": "a calculated one from the Materials Project"}, "values": {"host_band_gap_eV": 1.04, "stable_charges": [0], "further_charges_may_be_stable": true, "transition_levels": []}, "ground_state": {"method": "r²SCAN+rVV10", "program": "our DFT code", "energy_above_hull_meV_per_atom": 0, "magnetic_order": "none"}, "notes_on_the_results": {"notes": ["VASP then ran HSE06 on two of the defect's structures and on the perfect cell, with the atoms held. Those are the states that were stable in r²SCAN or might become so, and the hybrid hasn't tested any other charge. The valence-band top is the perfect cell's highest level, moved by r²SCAN's step from its k-point to the true top, and the gap of 1.0 eV is HSE06's by our DFT code. These values leave out spin–orbit coupling, which narrows the ground state's gap by 0.22 eV.", "The defect is neutral at every Fermi level, with no level found in the gap. No positive state was found to be stable in the gap. No negative state was found to be stable in the gap (though the crossing (0/−2) lies only 0.03 eV inside the conduction band).", "Counting from the valence-band top, the study from r²SCAN+rVV10's energies, in the same gap, has (0/−2) unsettled at 1.00 eV.", "At a charge of 0, it has 1 Te at 2.68 Å and 2 Sc at 2.87 to 2.92 Å, and one Te atom has moved 1.2 Å away from it.", "No run was made at a positive charge, since the search stops where PBEsol shows no level of the defect's own for more holes, so such a state isn't ruled out. Not every starting structure settled in the search for a distortion that traps a hole at a charge of −2, so a lower state at a charge of −1 may have been missed.", "The remaining notes are on the crystal's structure and ground state.", "The ground state's band edges weren't searched for again with spin–orbit coupling, so its gap with that may be too wide."], "on_the_method": {"known_error": "This sort of defect wasn't checked systematically, but donors' levels deeper than 0.1 eV were 0.3 eV from measured ones on average, and anion vacancies' 0.5 eV."}}, "run_times": {"this_property": ["Our DFT code, r²SCAN single point, 2 runs (28 atoms): 23 s (12 k-points) and 91 s (60 k-points) on 4 vCPUs (Intel Xeon).", "Our DFT code, r²SCAN single point with band energies (28 atoms, 24 k-points, bands at 63 k-points): 4 s on one H100 GPU.", "Our DFT code, r²SCAN single point with band energies (28 atoms, 24 k-points, bands at 4 k-points): 67 s on 4 vCPUs (Intel Xeon Platinum 8375C).", "Our DFT code, HSE06 single point with band energies (28 atoms, 10 k-points, bands at 1 k-point): 4.8 min on 32 vCPUs (AMD EPYC).", "Our DFT code, r²SCAN single point with band energies (28 atoms, 24 k-points, bands at 4 k-points): 16 s on 16 vCPUs (AMD EPYC).", "Our DFT code, r²SCAN DFPT Γ-point phonons, permittivity and Born charges with their ground state (28 atoms, 60 k-points, further k-points of its own for the field's response): 9.6 min on 16 vCPUs (AMD EPYC).", "pydefect, finite-size charge corrections, 9 runs: 2 to 3 s each on 4 vCPUs, summing to 24 s.", "Its runs, timed or not, include those on the perfect crystal, and the semilocal search for the defect's structures."]}}